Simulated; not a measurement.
{"formula": "RbOH·H2O", "space_group": "Cmc2_1", "property": "point defect", "of": {"defect": "O vacancy", "site": ["O", "4a", 0, 0.4666, 0.1015]}, "method": {"name": "r²SCAN supercell at one k-point, searched from several starting structures in PBEsol, corrected for its size, and set against HSE06's band edges", "program": "VASP 6.6.1, with our DFT code for the band edges and the permittivity, and pydefect 0.10.1 for the correction", "known_error": "Seven anion vacancies' levels were 0.6 eV from measured ones on average; formation energies were 0.5 eV off for Schottky and Frenkel pairs, nearly all in halides, and a like calculation of neutral oxygen vacancies was 0.8 eV off."}, "notes": ["The remaining notes are on the crystal's structure and ground state.", "The gap in r²SCAN is typically 20 to 30% too narrow, by our tests."], "caution": "Some of these results are doubtful; see the notes after them.", "values": {"host_band_gap_eV": 6.14, "stable_charges": [2, 0], "further_charges_may_be_stable": true, "transition_levels": [{"charges": "+2/0", "above_valence_band_eV": 3.01, "below_conduction_band_eV": 3.13}], "formation_energy_with_fermi_level_at_valence_band_top_eV": {"+2": -4.29, "+1": -0.3, "0": 1.73}, "formation_energy_with_fermi_level_in_mid_gap_eV": 1.73, "growth_for_these_energies": {"favours_the_defect": "most", "chemical_potentials_from_elements_at_0_K_eV": {"O": -2.11}, "in_equilibrium_with": ["H₂ gas at 1000 K and 1 bar", "solid RbOH from the Materials Project"]}, "opposite_growth": {"chemical_potentials_from_elements_at_0_K_eV": {"O": -1.1}, "in_equilibrium_with": ["O₂ gas at 1000 K and 1 bar"], "adds_to_formation_energy_eV": 1.01}}, "structure": {"cell": {"a": 4.225, "b": 10.909, "c": 5.973}, "sites": [["Rb", "4a", 0, 0.1526, 0], ["O", "4a", 0, 0.1592, 0.4905], ["O", "4a", 0, 0.4666, 0.1015], ["H", "4a", 0, 0.4892, 0.2582], ["H", "8b", 0.1914, 0.1088, 0.5355]], "relaxed_in": "r²SCAN", "starting_structure": "a calculated one from the Materials Project"}, "ground_state": {"method": "r²SCAN", "program": "our DFT code", "energy_above_hull_meV_per_atom": 0, "magnetic_order": "none"}, "notes_on_the_results": {"notes": ["Charges from +2 to 0 were calculated, in a supercell of 72 atoms whose images lie 10.3 Å apart. There, at one mean-value k-point, away from Γ, VASP relaxed eight defect structures with PBEsol, and then, with r²SCAN, the best at each charge that the defect held. A relaxation stops, often at its first step in the second functional, once it is predicted to gain under 4 meV more in the first or 8 meV in the second, and that gain is counted. One that runs out of steps may have up to 50 meV left. The size correction (after Kumagai and Oba) uses a static permittivity of 5.1 to 8.0 by axis. Of two sites it is on the one that is lowest at a charge of +2, by 0.33 eV in PBEsol. Its other charges were started only there, and on another site its levels may differ.", "Aligned by the mean electrostatic potential, HSE06's valence-band top lies 0.79 eV below r²SCAN's, and its conduction-band bottom 0.28 eV above r²SCAN's, whose gap is 5.07 eV with the supercell's settings. Unless it is said below, a deep level stays put while those edges move, so its depth changes by that edge's shift.", "The level (+2/0) takes more than one electron at once (negative U), and there the charge +1 lies 0.98 eV higher.", "At a charge of +2, one H atom nearby moves 2.5 Å away from the site, and then has 1 O at 1.00 Å. At a charge of 0, one H atom nearby moves 1.7 Å, into the empty site, and then has 3 H at 1.52 to 1.65 Å.", "No run was made at a negative charge, since the search stops where PBEsol shows no level of the defect's own for more electrons, so such a state isn't ruled out.", "H₂ and O₂ are taken as no richer than at 1000 K and 1 bar, and all else is at 0 K. With the Fermi level less than 2.14 eV above the valence-band top its energy is below zero, so it would form until it had pushed the Fermi level back.", "At a charge of 0 it has in effect become H on O's site beside a vacancy of H. No barrier to that change was calculated, so a plain vacancy may persist, with other levels. Only the nearest neighbours are listed, so longer bonds may be left out. HSE06 often makes so wide a gap too narrow, by a few tenths of an eV or, in the widest, by over 2 eV, so levels may lie further from one edge or both than is given, and one just inside the true gap may be missed. The edges' error also passes into the formation energies of charged states, and of those with a shallow or localised carrier.", "Another form of this crystal is 1 meV per atom lower, so this one may be unstable to a distortion that this supercell can't hold."]}, "run_times": {"this_property": ["Our DFT code, r²SCAN single point (12 atoms, 80 k-points): 7 s on 4 vCPUs (Intel Xeon).", "Our DFT code, HSE06 single point with band energies (12 atoms, 48 k-points, bands at 1 k-point): 20 s on 16 vCPUs (Intel Xeon).", "Our DFT code, r²SCAN single point with band energies (12 atoms, 144 k-points, bands at 4 k-points): 13 s on 4 vCPUs (Intel Xeon).", "Our DFT code, r²SCAN DFPT Γ-point phonons, permittivity and Born charges with their ground state (12 atoms, 80 k-points, further k-points of its own for the field's response): 17 s on 16 vCPUs (AMD EPYC).", "pydefect, finite-size charge corrections, 8 runs: 2 to 3 s each on 4 vCPUs, summing to 17 s.", "Its runs, timed or not, include those on the perfect crystal, and any on an element, but not those behind its hull of competing phases."]}}